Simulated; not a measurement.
{"formula": "MgRuIrO6", "space_group": "P-31c", "property": "magnetocrystalline anisotropy and orbital moments", "method": {"name": "r²SCAN with spin–orbit coupling, by second variation with a local stand-in for r²SCAN's exchange–correlation kernel in the spins' response", "program": "dft", "known_error": "On 20 ferromagnetic metals in our tests, given their measured structures and orders, it had the measured easy direction for 15 and the anisotropy constant within a factor of two for 10, but another order can reverse its sign."}, "notes": ["These values belong to the calculated collinear order, which may well not be the real one, and another order would have others.", "The finest k-mesh has 2,560 points, with 107 empty bands and a smearing of 0.1 eV.", "The remaining notes are on the crystal's structure and ground state.", "Without a U, r²SCAN can turn an insulating oxide or halide with moments into a metal.", "The magnetic orders were compared without spin–orbit coupling, which is strong on Ru and Ir, and can change which is lowest.", "r²SCAN can give a metal moments that are too large, or that the real one lacks, and can choose the wrong order."], "values": {"anisotropy_constant_MJ_per_m3": null}, "structure": {"cell": {"a": 4.981, "c": 8.495}, "sites": [["Mg", "2c", "1/3", "2/3", 0.25], ["Ru", "2b", 0, 0, 0], ["Ir", "2d", "2/3", "1/3", 0.25], ["O", "12i", 0.0098, 0.3357, 0.6234]], "relaxed_in": "r²SCAN", "starting_structure": "a calculated one from the Alexandria database"}, "ground_state": {"method": "r²SCAN", "program": "dft", "energy_above_hull_meV_per_atom": 89, "magnetic_order": "ferrimagnetic"}, "notes_on_the_results": {"notes": ["None of the figures below is given as a value, since it is an oxide or a halide that comes out as a metal, which is often false and then spoils the anisotropy.", "Spin–orbit coupling is added to the collinear state by second variation. In r²SCAN the spin moments within atomic spheres are Ru 1.10, Ir −0.42 μB. The net spin moment gives μ₀M = 0.12 T. The magnetic atoms are taken to be those of Ru.", "The easy axis comes out as c. Spins at right angles to it, along [1 −1 0], cost 37.42 meV per magnetic atom more, so K = 65.70 MJ/m³, to within about 1.84 from the k-points and their smearing.", "Orbital moments within atomic spheres, in second variation, with the spins along c and then along [1 −1 0], and positive where parallel to the atom's spin: Ru 0.003 and −0.022; Ir 0.121 and 0.089; O −0.010 and −0.006 μB."]}, "run_times": {"this_property": ["r²SCAN single point with force-theorem magnetic anisotropy, 2 runs (18 atoms, 320 k-points, spin-polarised): 40 s and 1.9 min (2,560-point k-mesh for the non-self-consistent bands) on 16 vCPUs (AMD EPYC).", "pymatgen, Ewald sums of magnetic dipoles: 1 s on 4 vCPUs (AMD EPYC).", "Together these used 42 vCPU-minutes."]}}